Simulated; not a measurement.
{"formula": "Ce6AmO12", "space_group": "R-3", "property": "magnetic ground state among collinear orders", "method": {"name": "r²SCAN+U (U = 1 eV on Ce)", "program": "dft", "known_error": "On oxides and halides of Ce and uranium we have tested it on only two measured magnets, which are too few to give its error."}, "notes": ["The moments are spins alone, and a site's is that within a sphere whose radius is about 0.4 of its atom's shortest bond.", "A label such as O2 counts that element's sites, in the structure's order.", "The values with spin–orbit coupling rest on a further run, with no atom moved and the spins started along c. All the others leave it out.", "The polarisation is averaged over about 0.1 eV.", "Nearly all the compounds of Am from which the hull is built are copies of like elements' compounds, so a missing competing phase is likelier than usual.", "A partly filled 5f shell has several states in r²SCAN, and a calculation can end in one that is up to 0.1 eV per atom above the lowest, with another gap and another ranking of the magnetic orders. In our tests against measurement, r²SCAN bound trivalent americium too weakly, by about 0.8 eV for each Am atom, and tetravalent by 0.4. So it can make americium divalent where it really isn't.", "The moments on americium are the spins alone, without the orbital moment. In trivalent americium, the usual kind, the orbital moment cancels the spin, so americium may really have no moment.", "The electrons with a U may settle in several states, and this is the lowest that a search found in this cell. The moment on Ce is the spin alone, without the orbital moment, which opposes the spin and is usually larger."], "caution": "Some of these results are doubtful; see the notes after them.", "values": {"magnetic_order": "ferromagnetic", "kind_of_order_is_decided_in_this_method": false, "net_moment_μB_per_formula_unit": 9.0, "magnetisation_T": 0.36, "site_moments_μB": {"Ce": 0.55, "Am": 5.13, "O2": -0.05}, "spin_polarisation_at_fermi_level_percent": 100, "whole_band_gap_of_the_insulating_spin_eV": 3.88, "with_spin_orbit": {"sizes_of_spin_moments_μB": {"Ce": 0.55, "Am": 4.88}, "net_spin_moment_μB_per_formula_unit": 8.75}, "without_it_on_the_same_k_points": {"sizes_of_spin_moments_μB": {"Ce": 0.55, "Am": 5.13}, "net_spin_moment_μB_per_formula_unit": 9.0}, "list_of_orders": [{"order": "parallel spins", "energy_meV_per_magnetic_atom": 0}, {"order": "spins opposed in half of the Am–Am pairs at 6.77 Å and none of the Am–Ce pairs at 3.77 Å", "energy_meV_per_magnetic_atom": 2.6}, {"order": "spins opposed in all of the Am–Am pairs at 6.77 Å and none of the Am–Ce pairs at 3.77 Å", "energy_meV_per_magnetic_atom": 5.7}, {"order": "Am opposed to Ce (spins opposed in none of the Am–Am pairs at 6.77 Å and all of the Am–Ce pairs at 3.77 Å)", "energy_meV_per_magnetic_atom": 28}]}, "structure": {"cell": {"a": 10.344, "c": 9.55}, "sites": [["Ce", "18f", 0.0477, 0.256, 0.6537], ["Am", "3a", 0, 0, 0], ["O", "18f", 0.0355, 0.22, 0.3974], ["O", "18f", 0.0378, 0.2155, 0.8949]], "relaxed_in": "r²SCAN+U (U = 1 eV on Ce)", "starting_structure": "a guess, made by putting other elements into another crystal's structure, with its cell estimated from like compounds, by learned potentials and a fit to DFT's volumes"}, "ground_state": {"method": "r²SCAN+U", "program": "dft", "energy_above_hull_meV_per_atom": 3}, "notes_on_the_results": {"notes": ["By their coarse meshes of k-points, the list's energies can be several meV off.", "Two compounds that might be among its lowest competing phases, Ce₁₅AmO₂₄ (structure by analogy, space group C2, with 40 atoms in its primitive cell) and Ce₅Am₁₁O₂₄ (structure by analogy, space group P1, with 40 atoms in its primitive cell), went uncalculated, so the energy above the hull may be too low.", "The magnetic order is undecided, since the lowest states are too close to rank with confidence. One of them has opposed spins and no net moment, and the values are for another.", "This is the lowest state found from nine collinear starts. The list's distances and energies, per Ce or Am atom, are from rougher runs with fewer k-points, on the structure relaxed from parallel spins. With the full k-points, and relaxed only where that promised a gain, the best other state of short period (spins opposed in all of the Am–Am pairs at 6.77 Å and none of Am–Ce at 3.77 Å) lies 5.8 meV per Ce or Am atom higher. An order that turns over less often, as with two layers up and two down, or unevenly, as with one spin in four, lies closer to parallel spins, at +2.6 meV per Ce or Am atom with the full k-points, but isn't counted as the best other state. The list leaves out further states, from +29 up.", "It is a half-metal, with its gap in the minority spin. r²SCAN puts the filled 5f levels of americium too high and the empty ones too low, which can close a gap, and then makes its magnetic order and spin polarisation unreliable. Such salts are usually insulators, so the real crystal may well have a gap."]}}